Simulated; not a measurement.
{"title": "Selective deposition: MoO₂Cl₂ [dichlorodioxomolybdenum] on a layer of the inhibitor hexyne [3-hexyne] on bare cubic TaN(100), distorted", "layer": {"each_molecule_binds_by": "hexyne → C₆H₉* + ½ H₂", "molecules_in_the_full_cell": 5, "molecules_per_nm2": 3.2, "note": "The layer is taken as given here, whether or not it would form and last at a process's temperature."}, "notation": "A star marks what is bound to the surface, and an inhibitor's group is written as its formula in square brackets.", "series": [{"series": "Selective deposition: MoO₂Cl₂ [dichlorodioxomolybdenum] on a layer of hexyne [3-hexyne] on each surface", "what_changes": "the surface"}, {"series": "Selective deposition: each precursor on a layer of hexyne [3-hexyne] on bare cubic TaN(100), distorted", "what_changes": "the precursor"}, {"series": "Selective deposition: MoO₂Cl₂ [dichlorodioxomolybdenum] on a layer of each inhibitor on bare cubic TaN(100), distorted", "what_changes": "the inhibitor"}], "method": {"slab": "The slab was cut from the bulk crystal, with 3 atomic layers. The lowest is held at the bulk's places. The best arrangements from annealing with the learned potential PET-MAD-S were at most 0.01 eV lower in DFT. Learned potentials proposed the layer's packing. For this record DFT relaxed all but the 32 held atoms of the slab's 171 (Ta₄₈C₃₀H₄₅N₄₈), in a periodic cell of 12.41 by 12.41 Å at 90° (1.54 nm²) that is 25 Å high. Those atoms and that height are the full layer's.", "dft": "Plane-wave PAW DFT, with a cutoff of 540 eV (around which the plane waves fade out), a 3×3 mesh of k-points centred on Γ, Gaussian smearing of 0.2 eV and a dipole correction. Each gas is one molecule in a box, at the same cutoff. Structures were converged on r²SCAN+rVV10's own forces, to 0.05 eV/Å, or at worst 0.1, unless a doubt says otherwise, by our optimiser, in which a learned potential only chooses the next point. Each energy is then a single point with a search for lower electronic states, magnetic ones included. The values in optB88-vdW and rev-vdW-DF2 are such single points on r²SCAN+rVV10's structures, and not those methods' own minima or saddles.", "search": "The structures were proposed by the potential PET-MAD (PET-MAD-S 1.6, learned from r²SCAN without spin), with D3(BJ) added. It would flatten this face, so its forces on the face's atoms were shifted to vanish at the clean slab's structure in DFT. For binding, the whole precursor was dropped on the layer from up to 32 starts, and the lowest were briefly annealed with the layer. A reaction's own start counts as bound too, unless the potential's way in to it has a hump that would hinder it. A lower start behind such a hump is noted, or listed as a reaction if it binds by over 1.8 eV. Each search's energies count from the lowest, in DFT, of a few forms of the layer alone, among them any lower one that it had itself made. These reactions were searched, unless a note says otherwise: the sort that is fastest on the clean face and up to two others, at the roomiest places that the layer leaves, and the likeliest of a few sorts of attack on the inhibitor. For each, the precursor was lowered into the layer from up to 32 starts, held with its bonds half made, and annealed. The lowest structures were climbed to saddles, or scanned along those bonds. Where the top was low, the precursor was also drawn back out by stages, to look for a higher point on its way in. DFT then converged the best path's top and its products, but didn't follow the path between them. A saddle has a negative curvature in DFT along the reacting bonds, and may have soft unstable motions besides. Where none was reached, the top is a structure that springs held, without the springs' energy, which can lie above or below the true saddle. Where the way in has a top too, the values are for the one whose free energy at 500 K is estimated to be higher, and each rate takes whichever is higher by its own method and temperature. Where DFT's top came out low enough for the way in to matter, that way was searched again, and its hump is given if DFT has it over 0.1 eV above the top. A second learned potential also annealed some of the best structures, and its structure is used where DFT found that clearly lower. A lower pose or path, or another reaction altogether, may exist.", "warnings": "The optimiser's points go through the program's interface for dynamics, which can warn of a trajectory's energy whenever the search jumps to an unrelated structure. A real change of electronic state at a given structure shows against its single point, and is then listed as a doubt.", "states": "All of these are r²SCAN+rVV10's, unless a key names another method. An atom's number is its place in the cell, and a bonded neighbour is any atom within about 1.3 times the sum of the covalent radii, which at a saddle can be a mere contact. Energies count from the surface before the step, with any arriving gas far away. Atoms' moments are Hirshfeld's. The dipole is the whole cell's, and is positive where its positive end is on top. The room above a site is the mean distance to the inhibitors' nearest heavy atom from points 1.5, 3 and 4.5 Å above it, each counted up to 6 Å. Positions are those of the precursor and the atoms that hold it, with the vacuum along +z.", "rates": "Rates are by transition-state theory, from each named method's energies on r²SCAN+rVV10's structures, with a value for each temperature. The spread is the range of the methods' logarithms. rev-vdW-DF2 and optB88-vdW are close kin, so their agreement shows little. Gases are ideal, with their translation, rigid rotation, symmetry number and spin. Vibrations from the clean face are r²SCAN+rVV10's harmonic ones for the same sort of state without the inhibitor, so they leave out any entropy that crowding takes. Estimated vibrations come from a rule of ours, which turns a gas's rigid motions into soft vibrations and is fitted to calculated ones, so their prefactors are only typical ones. On 919 calculated states, most of them outside that fit, it misses the free energy's thermal part by 12% on average (about 13-fold in a rate at 280 °C), and by far more with bulky ligands, so it's shifted to match a like calculated state where there is one. Every site is taken to cover 0.2 nm², to match the calculated one, to ignore its neighbours and to trap each molecule that strikes it while it's empty. Desorption follows from that by detailed balance. “At once” marks a constant over kT/h, about 10¹³ s⁻¹, where this theory fails and no spread is given. A reaction's rate is how fast an unreacted site is converted for good, if that were its only reaction. A product can fall back until its by-product leaves, or until a further step uses it up, which is assumed to take a second. Only the time that a site spends unreacted is counted, unless a reaction's note says otherwise, so a rate can exceed that step's. The rate includes the wait for a molecule, so it can't exceed the collisions, and methods that all reach that limit may still differ on the barrier. Tunnelling, other conformers and a weakly bound molecule's free gliding are left out, so the spread isn't the whole error. These are single steps on an ideal face, and not rates of growth. An unbonded top on the way in has a loose molecule's estimate, plus 0.14 eV at 500 K, which is the mean excess of six such tops' own vibrations on oxides."}, "known_errors": ["This method's transition states missed our check against measurements: r²SCAN+rVV10 put 18 of 19, mostly of small molecules on silicon and metals, lower against the gas than experiments do, and was off by 0.38 eV on average (76% of their mean size, or 3.7 decades in a rate at 250 °C), and rev-vdW-DF2 by 0.30 eV (59%). A second check judged r²SCAN+rVV10's mean errors by pass marks that we fixed beforehand. Its measurements are mostly of small molecules, and its desorptions mostly of weakly bound ones, near 200 K. The 55 free-energy barriers to desorption from metals were 22% off, mostly too high, which passes, but is no better than guessing one value for all (rev-vdW-DF2 was 30% off, mostly too low, and misses). Without Au and Ag r²SCAN+rVV10's error is 32%, which would miss. The 31 on bare oxides and graphite were 18% off, which passes (rev-vdW-DF2 was 29% off, and misses). The 20 prefactors of desorption were 1.5 decades off, mostly too high, which only just passes, but is no better than guessing one value for all. The 16 free-energy barriers to a first reaction on metals were 26% off, mostly too low, which misses (rev-vdW-DF2 was 26% off, mostly too low, and misses). The 14 free-energy barriers to a layer's decomposition on metals were 51% off, mostly too high, which misses, and is no better than guessing one value for all (rev-vdW-DF2 was 50% off, and misses). The worst was four times too high, in a perfect layer that left its fragments no free site, and 3 more layers gave no value. The 10 chances that a precursor reacts at a collision were 4.2 decades off, too high in 8, which misses, and is no better than guessing one value for all (rev-vdW-DF2 was 4.0 decades off, too high in 8, and misses). About half of those references are our estimates from the dose that saturates a face, whereas the calculation is for its best site. The 12 chances that H₂ or CH₄ reacts at a collision with a metal were 1.6 decades off, too high in 12, which passes (rev-vdW-DF2 was 1.0 decades off, too high in 10, and passes). The 43 full layers' densities were 27% off, which misses. On metals the outcome was right for 42 of 43 molecules that react on heating, and 18 of 27 that leave whole, which misses. Another 5 of its slowest cases hadn't ended. No rate was checked for a precursor of Mo, Ru or Hf, on a native oxide, or for any precursor on a layer.", "The layer is one packing in a small periodic cell, on an ideal slab, and a missing molecule repeats in every cell. A real layer has a range of gaps, and boundaries and dirt, and can spread aside to make room. A co-reactant can also change it, as by hydrolysing a silane's remaining ligands. So these numbers don't say whether a real film grows. No barrier in a layer has been checked against a measurement.", "Forty cases on layers were searched again, from another seed and with twice the effort. In r²SCAN+rVV10, 76 bound states moved by 0.06 eV on average (5% of the binding), and three were lower by 0.2 to 0.9 eV. 126 reactions' tops moved by 0.15 eV (13% of their mean distance from the gas's level): 12 were lower by 0.2 to 1.3 eV, and 14 higher by 0.2 to 1.0. So the fastest rate at 250 °C moved over a hundredfold on 17 of 75 faces. Both searches share their potentials and their rules for sites, and can miss the same path.", "Outside the rates, energies are electronic ones, extrapolated to no smearing, with no zero-point, thermal or entropy terms and no spin–orbit coupling. They hold for this slab and coverage, and the slab's size wasn't varied for this case.", "These are calculated steps on ideal slabs, and no forecast of whether or where a film grows, even where the methods agree. A rule that we built on such steps called 22 of 50 published cases of selective deposition rightly (44%), where always saying “no selectivity” gets 25.", "The TaN(100) slab isn't in its lowest form. The values here count from the slab as it was prepared, unless they say otherwise. We didn't test whether a state has taken a lower form.", "Our TaN(100) has only three planes, which may be too few. "], "doubts": ["Real cubic TaN has vacancies. This perfect, thin slab distorts, which lifts one top N in four and lowers the energy by about 0.17 eV for each top Ta. That pattern is this cell's, not a measured one, and an adsorbate can change it."], "on_the_full_layer": {"doubts": ["Some of these results are doubtful; see the notes after them."], "the_layer_alone": {"room_above_the_roomiest_site_Å": 2.5, "moments_muB": {"cell": 0.59}, "work_function_eV": 3.27, "dipole_e_Å": 0.21}, "binding": {"doubts": ["Some of these results are doubtful; see the notes after them."], "value": {"quantity": "adsorption energy of the whole precursor, which is negative where it binds", "eV": {"r²SCAN+rVV10": -0.76, "optB88-vdW": -0.81, "rev-vdW-DF2": -0.62}, "agreement": "The slab's 3 methods with dispersion agree on the sign, and span 0.19 eV, or 25% of r²SCAN+rVV10's value."}, "held_by": "the charge that it has traded with the surface, with no bond or hydrogen bond, going by distances", "shortest_distances_Å": {"its Mo to an inhibitor's H": 3.21}, "height_of_its_Mo_above_the_undisturbed_layer's_highest_heavy_atom_Å": 1.4, "bader_charge_of_the_bound_molecule_e": -0.43, "notes": ["optB88-vdW's values are less sure, since the program warned of the bound precursor (density in vacuum).", "In optB88-vdW the atoms' moments differ much from r²SCAN+rVV10's in the bound precursor and the layer alone.", "rev-vdW-DF2's values are less sure, since the program warned of the bound precursor (density in vacuum).", "In rev-vdW-DF2 the atoms' moments differ much from r²SCAN+rVV10's in the bound precursor and the layer alone."], "notes_on_the_results": {"doubts": ["The whole precursor binds more strongly once it has entered between the inhibitors, which is listed as a reaction.", "The bound precursor is partly or wholly an ion, with no bond to the face or the layer. Such ions repel, so this binding holds only for about one to a cell, and doesn't show that they would fill the sites. No hybrid checked that transfer of charge, which semilocal functionals tend to overstate.", "The single point of the bound precursor lies 0.08 eV below the run that made its structure, so the two are probably in different electronic states.", "The program warned of the electronic state or energy of the bound precursor (density in vacuum)."]}}, "reactions": [{"sort": "scission of its Mo–Cl bond", "equation": "MoO₂Cl₂ → MoO₂Cl* + Cl*"}, {"sort": "scission of its Mo–O bond", "equation": "MoO₂Cl₂ → MoOCl₂* + O*"}, {"sort": "the whole precursor's entry between the inhibitors, to bind there", "equation": "MoO₂Cl₂ → MoO₂Cl₂*, between the inhibitors"}], "not_searched": ["No attack on the inhibitor was searched, since none of the usual sorts suits it and this precursor."], "rates": {"celsius": [250, 400, 550], "gas_pressure_Pa": 10, "log10_collisions_with_a_site_per_second": [4.2, 4.2, 4.1], "the_whole_molecule": {"vibrations": "estimated", "entropy_of_adsorption_J_per_mol_K_at_400_C_and_1_bar": -163, "desorption": {"log10_prefactor_per_second_at_400_C": 16.4, "arrhenius_activation_energy_eV_at_400_C": {"r²SCAN+rVV10": 0.61, "rev-vdW-DF2": 0.47, "optB88-vdW": 0.66}, "log10_rate_constant_per_second": {"r²SCAN+rVV10": [10.5, 11.8, 12.6], "rev-vdW-DF2": [11.9, 12.9, "at once"], "optB88-vdW": [10.0, 11.5, 12.4], "spread": [1.9, 1.4, null]}}, "log10_share_of_sites_taken_if_it_did_not_react": {"r²SCAN+rVV10": [-6.3, -7.7, -8.5], "rev-vdW-DF2": [-7.7, -8.8, -9.4], "optB88-vdW": [-5.8, -7.3, -8.2], "spread": [1.9, 1.5, 1.2]}}, "reactions": [{"equation": "MoO₂Cl₂ → MoO₂Cl* + Cl*"}, {"equation": "MoO₂Cl₂ → MoOCl₂* + O*"}, {"equation": "MoO₂Cl₂ → MoO₂Cl₂*, between the inhibitors"}]}, "notes_on_the_results": {"doubts": ["The program warned of the electronic state or energy of the layer alone (changed order)."]}}, "on_the_layer_with_one_molecule_missing": {"doubts": ["Some of these results are doubtful; see the notes after them."], "the_layer_alone": {"room_above_the_roomiest_site_Å": 3.4, "moments_muB": {"cell": -0.28}, "work_function_eV": 3.3, "dipole_e_Å": 0.22}, "binding": {"doubts": ["Some of these results are doubtful; see the notes after them."], "value": {"quantity": "adsorption energy of the whole precursor, which is negative where it binds", "eV": {"r²SCAN+rVV10": -5.32, "optB88-vdW": -4.88, "rev-vdW-DF2": -4.65}, "agreement": "The slab's 3 methods with dispersion agree on the sign, and span 0.67 eV, or 13% of r²SCAN+rVV10's value."}, "held_by": "bonding of its O to the face's Ta, bonding of its Cl to the face's Ta and bonding of its Mo to the face's N", "shortest_distances_Å": {"its Cl to the face's Ta": 2.52, "its O to the face's Ta": 1.92}, "height_of_its_Mo_above_the_undisturbed_layer's_highest_heavy_atom_Å": -2.8, "bader_charge_of_the_bound_molecule_e": -1.64, "notes": ["optB88-vdW's values are less sure, since the program warned of the bound precursor and the layer alone (density in vacuum).", "In optB88-vdW the atoms' moments differ much from r²SCAN+rVV10's in the bound precursor and the layer alone.", "rev-vdW-DF2's values are less sure, since the program warned of the bound precursor and the layer alone (density in vacuum).", "In rev-vdW-DF2 the atoms' moments differ much from r²SCAN+rVV10's in the bound precursor and the layer alone."], "notes_on_the_results": {"doubts": ["The single point of the bound precursor lies 0.06 eV below the run that made its structure, so the two are probably in different electronic states.", "The program warned of the electronic state or energy of the bound precursor (density in vacuum)."]}}, "reactions": [{"sort": "scission of its Mo–Cl bond", "equation": "MoO₂Cl₂ → MoO₂Cl* + Cl*", "outcome": "Its products lie above any top that was found, so it rises to them.", "doubts": ["Some of these results are doubtful; see the notes after them."], "values": [{"quantity": "reaction energy with all the products on the surface, from the layer and the gas apart", "eV": {"r²SCAN+rVV10": -4.75, "optB88-vdW": -4.35, "rev-vdW-DF2": -4.1}, "agreement": "The slab's 3 methods with dispersion agree on the sign, and span 0.65 eV, or 14% of r²SCAN+rVV10's value."}], "notes": ["optB88-vdW's values are less sure, since the program warned of the reaction's top, the products on the surface and the layer alone (density in vacuum).", "In optB88-vdW the atoms' moments differ much from r²SCAN+rVV10's in the reaction's top, the products on the surface and the layer alone.", "rev-vdW-DF2's values are less sure, since the program warned of the reaction's top, the products on the surface and the layer alone (density in vacuum).", "In rev-vdW-DF2 the atoms' moments differ much from r²SCAN+rVV10's in the reaction's top, the products on the surface and the layer alone."], "states": [{"state": "the products on the surface", "energy_eV": -4.75, "lengths_Å": {"Mo157–Cl161": 2.88, "Mo157–Ta67": 2.99, "Cl161–Ta67": 2.41}, "height_of_its_Mo_above_the_undisturbed_layer's_highest_heavy_atom_Å": -2.9, "bonded_neighbours_Å": {"Ta67": "N94 2.15, N83 2.17, N82 2.18, N95 2.27, N51 2.35, Cl161 2.41", "Mo157": "O159 1.88, O158 1.89, N82 2.13, Cl160 2.34, Cl161 2.88", "Cl161": "Ta67 2.41, Mo157 2.88"}, "bader_charges_e": {"Ta67": 2.19, "Mo157": 1.61, "Cl161": -0.62}, "moments_muB": {"cell": 0.34, "Ta67": 0.0, "Mo157": -0.01, "Cl161": 0.0}, "work_function_eV": 4.1, "dipole_e_Å": -0.56}], "positions_Å": {"the products on the surface": "N51 4.59 11.02 8.19; Ta66 4.56 7.71 10.30; Ta67 4.62 10.80 10.53; Ta71 7.80 10.94 10.30; N82 6.19 9.31 10.23; N83 6.12 12.37 10.45; N94 3.03 9.37 10.33; N95 3.06 12.43 10.35; Mo157 6.31 9.14 12.35; O158 4.85 7.95 12.19; O159 7.53 10.56 12.21; Cl160 6.51 8.86 14.66; Cl161 4.04 10.82 12.86"}, "notes_on_the_results": {"doubts": ["The program warned of the electronic state or energy of the products on the surface (density in vacuum)."]}}], "not_searched": ["No further reaction was searched, since in the learned potential the precursor reacts freely with the face itself."], "note_on_the_rates": "The bound precursor hardly leaves at these temperatures, so its metal is taken up however slowly it then reacts.", "rates": {"celsius": [250, 400, 550], "gas_pressure_Pa": 10, "log10_collisions_with_a_site_per_second": [4.2, 4.2, 4.1], "the_whole_molecule": {"vibrations": "estimated", "entropy_of_adsorption_J_per_mol_K_at_400_C_and_1_bar": -210, "desorption": {"log10_prefactor_per_second_at_400_C": 18.9, "arrhenius_activation_energy_eV_at_400_C": {"r²SCAN+rVV10": 5.19, "rev-vdW-DF2": 4.51, "optB88-vdW": 4.75}, "log10_rate_constant_per_second": {"r²SCAN+rVV10": [-31.1, -19.9, -12.9], "rev-vdW-DF2": [-24.6, -14.9, -8.7], "optB88-vdW": [-26.9, -16.6, -10.2], "spread": [6.5, 5.0, 4.2]}}, "log10_share_of_sites_taken_if_it_did_not_react": {"r²SCAN+rVV10": [0.0, 0.0, 0.0], "rev-vdW-DF2": [0.0, 0.0, 0.0], "optB88-vdW": [0.0, 0.0, 0.0], "spread": [0.0, 0.0, 0.0]}}, "reactions": [{"equation": "MoO₂Cl₂ → MoO₂Cl* + Cl*", "note": "Its energy rises all the way to its products, with no transition state. By r²SCAN+rVV10 at 250 °C its product mostly falls back, so its rate rests on the assumed further step, and would be higher if that is quicker.", "vibrations": "from the clean face and estimated", "log10_rate_of_first_reaching_its_product_per_site_per_second": {"r²SCAN+rVV10": [4.2, 4.2, 4.1], "rev-vdW-DF2": [4.2, 4.2, 4.1], "optB88-vdW": [4.2, 4.2, 4.1], "spread": [0.0, 0.0, 0.0]}, "log10_rate_per_site_per_second": {"r²SCAN+rVV10": [-5.6, -4.3, -3.5], "rev-vdW-DF2": [-5.3, -4.1, -3.3], "optB88-vdW": [-5.1, -4.0, -3.2], "spread": [0.5, 0.3, 0.3]}}]}, "notes_on_the_results": {"doubts": ["The program warned of the electronic state or energy of the layer alone (density in vacuum, uncompensated moments)."]}}, "run_times": ["annealing of the layer with the learned potential PET-MAD and D3(BJ), 2 runs (156 to 171 atoms): 325 to 938 s each on 16 vCPUs (AMD EPYC, Intel Xeon).", "search for the precursor's poses on the layer with the learned potential PET-MAD and D3(BJ), 2 runs (161 to 176 atoms): 654 to 767 s each on 16 vCPUs (AMD EPYC, Intel Xeon).", "search for the precursor's reaction in the layer with the learned potential PET-MAD and D3(BJ), 3 runs (161 to 176 atoms): 1,867 to 4,071 s each on 16 vCPUs (AMD EPYC, Intel Xeon).", "r²SCAN+rVV10 relaxation of a molecule in the DFT code, with the learned potential PET-MAD choosing the steps (5 atoms): 22 s on 8 vCPUs (AMD EPYC).", "r²SCAN+rVV10 single point of a molecule in the DFT code, with a search for lower electronic states (5 atoms): 33 s on 8 vCPUs (AMD EPYC).", "r²SCAN+rVV10 relaxation, with the learned potential PET-MAD choosing the steps, 15 runs (156 to 176 atoms): 238 to 7,480 s each on 16 vCPUs (AMD EPYC, Intel Xeon).", "anneals by molecular dynamics, and relaxations with a learned potential, and not DFT, 6 runs (161 to 176 atoms): 87 to 138 s each on one shared H100.", "r²SCAN+rVV10 single point, with a search for lower electronic states, 15 runs (156 to 176 atoms): 2,036 to 12,351 s each on 32 vCPUs (AMD EPYC, Intel Xeon).", "r²SCAN+rVV10 held relaxation, with the learned potential PET-MAD choosing the steps, 2 runs (176 atoms): 1,001 to 1,714 s each on 16 vCPUs (AMD EPYC, Intel Xeon).", "r²SCAN+rVV10 held relaxation, with the learned potential PET-MAD choosing the steps, 2 runs (176 atoms): 2,638 to 4,657 s each on 32 vCPUs (AMD EPYC, Intel Xeon).", "r²SCAN+rVV10 search for a saddle in the DFT code, with the learned potential PET-MAD choosing the steps, 6 runs (161 to 176 atoms): 4,100 to 7,254 s each on 16 vCPUs (AMD EPYC, Intel Xeon).", "rev-vdW-DF2 single point, with a search for lower electronic states, 13 runs (156 to 176 atoms): 554 to 2,373 s each on 32 vCPUs (AMD EPYC, Intel Xeon).", "optB88-vdW single point, with a search for lower electronic states, 13 runs (156 to 176 atoms): 456 to 2,724 s each on 32 vCPUs (AMD EPYC, Intel Xeon).", "rev-vdW-DF2 single point of a molecule in the DFT code, with a search for lower electronic states (5 atoms): 16 s on 8 vCPUs (AMD EPYC).", "optB88-vdW single point of a molecule in the DFT code, with a search for lower electronic states (5 atoms): 15 s on 8 vCPUs (AMD EPYC).", "search for the precursor's way in between the inhibitors with the learned potential PET-MAD and D3(BJ) (176 atoms): 2,122 s on 16 vCPUs (AMD EPYC)."]}